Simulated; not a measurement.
{"formula": "YBO2Se", "space_group": "Cmc2_1", "property": "spin–orbit splittings at the band edges", "method": {"name": "r²SCAN with spin–orbit coupling", "program": "dft", "known_error": "In our tests on 11 semiconductors with no atom heavier than tellurium, r²SCAN's split-off energies were typically 5% under the measured ones (in Carrier and Wei, arXiv:cond-mat/0403409), while its gaps are usually too narrow, and its spin splittings have had only one test against measurement (Sakano et al., arXiv:1205.3005)."}, "notes": ["The bands, and so the gap, were made self-consistent with spin–orbit coupling, with no atom moved.", "Coordinates of k are in the reciprocal axes of the conventional cell.", "The remaining notes are on the crystal's structure and ground state.", "The gap in r²SCAN is typically 20 to 30% too narrow, by our tests."], "structure": {"cell": {"a": 5.636, "b": 16.49, "c": 4.18}, "sites": [["Y", "4a", 0, 0.1805, 0], ["B", "4a", 0, 0.0403, 0.4118], ["O", "4a", 0, 0.0315, 0.0808], ["O", "4a", 0, 0.116, 0.5155], ["Se", "4a", 0, 0.3101, 0.5077]], "relaxed_in": "r²SCAN", "starting_structure": "a calculated one from the Open Quantum Materials Database"}, "values": {"r²SCAN_gap_without_the_coupling_eV": 2.77, "r²SCAN_gap_with_the_coupling_eV": 2.72, "valence_top_at": "near k = (0.01, 0.13, 0)", "conduction_bottom_at": "near k = (0.02, 0.01, 0.5)", "valence_spin_splitting_meV": 2, "valence_spin_splitting_coefficient_α_eV_Å": 0.14, "conduction_spin_splitting_meV": 0}, "measured": ["Measured: band gap 3.45 eV (optical)."], "ground_state": {"method": "r²SCAN", "program": "dft", "energy_above_hull_meV_per_atom": 0, "magnetic_order": "none"}, "notes_on_the_results": {"notes": ["Without the coupling, neither edge is a threefold level that lies clear of the other bands, so no split-off energy is given.", "Spins at the valence edge: the band's two branches lie 2.3 meV apart. The edge lies 0.050 Å⁻¹ from Γ, where time reversal makes them meet, and under 1 meV higher than the band there. Near Γ they part by 2αk, with a linear coefficient α of 0.14 eV Å along [1 0 0] and next to nothing across it. The spins keep mostly to one axis, along [0 1 0]. Their component along it makes up 99% of their squared length, with each direction of k weighted by its splitting squared.", "Spins at the conduction edge: the band's two branches lie within 1 meV of each other. The edge lies 0.018 Å⁻¹ from the zone-boundary point k = (0, 0, 0.5), where time reversal makes them meet, and 1.0 meV lower than the band there. That is more than the splitting, so the edge has been moved by something else, and no Rashba coefficient describes it."]}, "run_times": {"this_property": ["r²SCAN+SOC single point with band energies (10 atoms, 48 k-points, with a search for the band edges): 54 s on 16 vCPUs (AMD EPYC)."]}}